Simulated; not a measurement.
{"fragment": "B2", "formula": "B2", "face": "Mo(110)", "about": "Part of a survey of atoms and small clusters of C, B, Si and P, some with N or O, which a precursor or co-reactant might leave in the thermal atomic layer deposition of Mo on itself. The slab was cut from the crystal at rev-vdW-DF2's lattice (a = 3.149 Å), and is 6.7 Å thick, with its lowest 50% of atoms held. In rev-vdW-DF2's tests of this slab with Cl, CO and an adatom, a finer k-mesh than the energies' moved an energy of adsorption by up to 0.03 eV (1.5%), a wider cell (where the site was the same) by 0.02 eV (0.8%), and more held layers by 0.02 eV (0.9%), where the percentages are of those energies' mean size. ", "method": "Plane-wave PAW DFT. rev-vdW-DF2 made the structures and vibrations, from starts that learned potentials proposed, and r²SCAN+rVV10, optB88-vdW and RPBE are single points on those structures. optB88-vdW is close kin to rev-vdW-DF2, so their agreement shows little, and RPBE has no dispersion, so it binds large fragments too weakly. A star marks what is adsorbed. Each fragment is alone in its cell on a clean face, where a film that grows is crowded and rough. Energies are electronic, with no zero-point energy unless they say so. The slab is Mo64, with its lowest 32 atoms held, in a cell of 1.12 nm² by 22.5 Å, with a dipole correction. Its k-mesh is 2×2 shifted for structures and 3×3 for energies, which are extrapolated from a Gaussian smearing of 0.2 eV. Each energy had a search for lower electronic states. rev-vdW-DF2's also tested for a magnet, and the other methods have spin only where it found one. Free molecules and solids were relaxed in rev-vdW-DF2 too, in cells and meshes of their own, and each method has one cutoff for them and the slab. Atoms count as bonded within 1.22 times the sum of their covalent radii plus 0.1 Å, and hollows of different stacking aren't told apart. Wavenumbers are with the slab held still, so by the reduced mass the stretch of a bond to one of its atoms is too low, by up to about half where that atom is much the lighter.", "search": "The learned potential PET-MAD relaxed 40 starts, which were made by docking it at random sites. It then tried 16 changes to the lowest. Another learned potential relaxed 48 more starts. DFT relaxed 2 of the proposed structures.", "known_errors": ["Against 9 binding energies of H, O and small molecules on Ru, Rh and Ir, derived from measurements, the mean absolute error was 0.33 eV (29% of the mean size) in rev-vdW-DF2, 0.49 (43%) in r²SCAN+rVV10, 0.33 (29%) in optB88-vdW and 0.29 (25%) in RPBE. In rev-vdW-DF2, all of them were too strong. RPBE's error is mostly that of NH₃ and two alkanes, which it binds too weakly or not at all. In rev-vdW-DF2, 7 differences between them of over 0.2 eV (0.61 on average) were 25% off, and 100% had the right sign. So rev-vdW-DF2 missed our pass mark (0.2 eV and 25%, with differences under 50% off and 85% right in sign). Trends between faces are barely tested. No measured case had a halogen, a precursor or a large ligand, or was on Mo or a compound.", "No measured case had B, Si, P, a bare cluster or a C–C scission, and the error in an energy of formation grows with each atom.", "A random 75 early fragments were searched again, about three times as hard and from another seed. In rev-vdW-DF2 that found a state over 0.1 eV lower (3% of a mean formation energy) in 6 of them, by at most 0.8 eV. The larger ones among them had had about 50 to 65 starts on PET-MAD, where later ones have 112."], "formation_energy_eV": {"reaction": "2 BH3(g) → B2* + 3 H2(g)", "rev-vdW-DF2": -2.24, "r²SCAN+rVV10": -2.36, "optB88-vdW": -2.01, "RPBE": -1.81, "range": "0.55 eV, 26% of their mean size (0.35 eV without RPBE)", "signs": "agree"}, "formation_energy_per_atom_eV": {"rev-vdW-DF2": -1.12, "r²SCAN+rVV10": -1.18, "optB88-vdW": -1.01, "RPBE": -0.9}, "in_rev-vdW-DF2": {"bonded": "B to 3 Mo (×2)", "bonds_to_the_slab_Å": {"B1–Mo(s)": [2.12, 2.25, 2.25], "B2–Mo(s)": [2.12, 2.24, 2.25]}, "own_bonds_Å": {"B1–B2": 1.59}, "bader_charge_e": -1.07, "bader_charges_e": {"B1": -0.53, "B2": -0.53}, "work_function_eV": {"clean": 4.84, "with_it": 5.05}, "d_band_centre_of_the_bonded_atoms_when_clean_eV": -0.21, "largest_move_of_a_slab_atom_Å": 0.15, "wavenumbers_cm-1": "378 401 416 492 580 1047", "poses_and_their_eV_above_it_on_the_structures_mesh": [["B to 3 Mo (×2)", 0.0], ["B to 3 Mo (×2)", 0.04]], "structure_Å": "B1 0.00 0.00 1.48; B2 1.30 -0.92 1.48; Mo(s) -0.26 -1.75 0.09; Mo(s) -1.28 0.91 0.05; Mo(s) 1.56 0.83 0.09; Mo(s) 2.58 -1.83 0.05"}, "run_times": ["a search for a fragment's poses with the learned potential PET-MAD (66 atoms): 62 s on 16 vCPUs (AMD EPYC).", "relaxations with a learned potential, and not DFT (66 atoms): 7 s on one shared H100.", "rev-vdW-DF2 relaxation of a slab, 3 runs (64 to 66 atoms): 29 to 88 s each on 16 vCPUs (AMD EPYC, Intel Xeon).", "rev-vdW-DF2 single point on a slab, with a search for lower electronic states, 3 runs (64 to 66 atoms): 19 to 329 s each on 16 vCPUs (AMD EPYC).", "r²SCAN+rVV10 single point on a slab, with a search for lower electronic states, 2 runs (64 to 66 atoms): 123 to 209 s each on 16 vCPUs (AMD EPYC, Intel Xeon).", "optB88-vdW single point on a slab, with a search for lower electronic states, 2 runs (64 to 66 atoms): 37 to 61 s each on 16 vCPUs (AMD EPYC, Intel Xeon).", "RPBE single point on a slab, with a search for lower electronic states, 2 runs (64 to 66 atoms): 32 to 51 s each on 16 vCPUs (AMD EPYC, Intel Xeon).", "rev-vdW-DF2 force constants of an adsorbate by finite differences in the DFT code (66 atoms): 309 s on 16 vCPUs (Intel Xeon)."]}